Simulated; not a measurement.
{"formula": "MnFe2", "space_group": "C2/m", "property": "relaxed structure and formation energy", "method": {"name": "r²SCAN", "program": "dft", "known_error": "On magnetic metals in our tests, it missed measured formation enthalpies by 0.08 eV per atom and volumes by 2% on average. Its competing phases and elements may have used any of our builds. Put on one zero, their energies agreed within 0.13 meV per atom in nine of ten, but about one magnetic run in fifty ended in another state."}, "notes": ["A learned potential took the relaxation's first steps, and DFT finished it. No distortion of lower symmetry was looked for, except any that an order of spins or orbitals brings, so the crystal may be unstable against one.", "The hull is built from a list of measured and predicted phases of these elements, in the same method. Most of those were relaxed by a learned potential and then loosely by DFT, which in a few left the potential's cell as it was.", "In our tests the cohesive energies of 22 transition metals missed by 0.4 eV per atom on average, and a compound carries its elements' errors in proportion.", "The states at the Fermi level are averaged over about 0.1 eV.", "A label such as Fe1 counts that element's sites, in the structure's order.", "The formation energy is relative to antiferromagnetic δ-Mn (lower in r²SCAN than its usual form) and ferromagnetic bcc Fe.", "r²SCAN puts the magnetic metals Cr, Fe and Co too low in energy beside many of their compounds, so one that has been made can seem unstable, most of all where that element is among its competing phases. In our tests, the formation energies of CoSb, Co₂P, Zr₂Co, HfCo₂, FeGe, FeSi and Cr₃Si lay about 0.1 to 0.2 eV per atom above measured ones, but those of Pt's alloys with Cr or Fe (CrPt₃, FePt, FePt₃ and Fe₃Pt) lay about as far below.", "r²SCAN can give a metal moments that are too large, or that the real one lacks, and can choose the wrong order.", "r²SCAN's large moments on Mn made several metals' volumes over 5% too large in our tests."], "caution": "Some of these results are doubtful; see the notes after them.", "values": {"formation_energy_eV_per_atom": 0.072, "energy_above_hull_meV_per_atom": 72, "cohesive_energy_eV_per_atom": 4.11, "band_gap_eV": 0.0, "states_at_fermi_level_per_eV_per_atom": 0.68, "unenhanced_sommerfeld_coefficient_mJ_per_K2_per_mol_of_atoms": 1.61, "density_g_per_cm3": 7.49, "volume_Å3_per_atom": 12.31, "magnetic_order": "antiferromagnetic", "kind_of_order_is_decided_in_this_method": true, "net_moment_μB_per_formula_unit": 0.0, "dimensions_of_bonding": 3, "is_polar": false, "nearest_neighbours_Å": {"Fe–Fe": 2.46, "Mn–Mn": 2.53}, "neighbours": {"Mn": "5 Mn (2 at 2.53, 1 at 2.75 and 2 at 3.03 Å) and 9 Fe at 2.55 to 2.89 Å", "Fe1": "8 Fe (6 at 2.46 to 2.48 and 2 at 2.81 to 2.85 Å) and 4 Mn (2 at 2.59, 1 at 2.87 and 1 at 2.89 Å)", "Fe2": "6 Fe at 2.46 to 2.85 Å and 5 Mn (2 at 2.55, 2 at 2.56 and 1 at 2.85 Å)"}, "lowest_mixture_of_other_formulas": [{"formula": "Fe", "share_of_atoms": 0.667}, {"formula": "Mn", "share_of_atoms": 0.333}], "energy_above_that_mixture_meV_per_atom": 72}, "structure": {"cell": {"a": 8.894, "b": 3.026, "c": 5.768, "beta": 107.86}, "sites": [["Mn", "4i", 0.1624, 0, 0.0779], ["Fe", "4i", 0.1657, 0, 0.5779], ["Fe", "4i", 0.498, 0, 0.2653]], "relaxed_in": "r²SCAN", "before_relaxation": {"source": "a calculated one from the Alexandria database", "space_group": "C2/m", "cell": {"a": 8.935, "b": 2.463, "c": 5.81, "beta": 103.75}, "sites": [["Mn", "4i", 0.1936, 0, 0.1411], ["Fe", "4i", 0.1382, 0, 0.5273], ["Fe", "4i", 0.4715, 0, 0.1945]]}}, "notes_on_the_results": {"notes": ["The crystal's relaxation moved far from the starting structure.", "Another structure of this formula, one from Alexandria in space group Cmcm, lies 89 meV per atom above the crystal."]}, "run_times": {"relaxation_and_ground_state": ["The learned potential PET-OMat, first guess at the structure, which DFT may not use (6 atoms): 10 s on 4 vCPUs (AMD EPYC).", "r²SCAN single point, 17 runs (spin-polarised): from 12 s (6 atoms, 144 k-points) to 35 s (6 atoms, 768 k-points, light settings) on 4 vCPUs (AMD EPYC), summing to 6.7 min.", "r²SCAN single point, 42 runs (spin-polarised): from 8 s (12 atoms, 288 k-points, light settings) to 28 s (12 atoms, 576 k-points) on 16 vCPUs (AMD EPYC), summing to 9.0 min.", "r²SCAN relaxation (6 atoms, 750 k-points, spin-polarised, 14 steps): 4.0 min on 16 vCPUs (AMD EPYC).", "r²SCAN relaxation, 9 runs (spin-polarised): from 14 s (6 atoms, 480 k-points, 5 steps) to 66 s (12 atoms, 576 k-points, 7 steps) on 16 vCPUs (AMD EPYC), summing to 5.6 min.", "r²SCAN single point with band energies (12 atoms, 735 k-points, bands at 462 k-points, spin-polarised): 58 s on 16 vCPUs (AMD EPYC).", "Together these used 5.7 vCPU-hours."]}}